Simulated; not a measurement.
{"material": "amorphous Al₅₈B₂₈P₁₄ oxide", "family": "silicate glasses and oxynitrides", "design": {"base": "Al", "second": "P", "second_percent": 14, "third": "B", "third_percent": 28, "fourth": null, "fourth_percent": 0, "nitrogen": 0}, "nominal_atomic_percent": {"Al": 21.97, "B": 10.61, "O": 62.12, "P": 5.3}, "method": "One cell of this glass, which learned potentials quenched from the melt and DFT then relaxed. One cell's values scatter about the glass's. Springs kept the hot anions from pairing. So fast a quench leaves more disorder than a real glass has, and the composition may really crystallise or unmix. VASP then calculated the cells in r²SCAN+rVV10 at one k-point, without spin. A cell counts as relaxed if no force is over 0.15 eV/Å. A learned potential proposes how the ions follow a strain or a field, and directions in which it slides are pinned. That can leave one cell's modulus a fifth too high. The moduli are Voigt's averages, an upper bound. Neighbours are counted within 1.32 times the cation's usual distance to its three nearest anions, and their means are over the cations. The mean bond length averages each kind of bond's median. The formation energy is from the elements' crystals and molecules, whose runs had their own cutoff and k-meshes, with no correction. The electrons' responses are plain r²SCAN's. The spectrum is of independent electrons on a finer mesh, with the empty bands raised by HSE06's shift. Tauc's line is fitted where α is 30,000 to 200,000 per cm, and no gap is given where it ends well below the cells' lowest transitions. The index is at 633 nm, from ε∞ in a finite field, with that spectrum's dispersion.", "check_against_measurements": {"summary": "Against measurements on dense films and bulk glasses of oxides and oxynitrides, this method's mean error, and its root-mean-square error in a change, were: density 1% low and 5% (45 cases); Young's modulus 18% low and 21% (29 cases); index 1% high and 3% (34 cases); dielectric constant κ 3% low and 37% (76 cases); Tauc gap 13% low and 23% (31 cases, and 1 with no value). Over amorphous materials of all sorts, they were 1% high and 2% for 50 bond lengths, and 1% high and 13% for 53 coordination numbers. No formation energy or thermal conductivity was compared.", "properties": {"density": {"bar": "met", "least_change_taken_as_resolved": "12%"}, "Young's modulus": {"bar": "missed, with an error in a change of 21% (23% among films), against a bar of 11% and 64% for predicting no change", "least_change_taken_as_resolved": "26%"}, "refractive index": {"bar": "missed, with an error in a change of 4.1% among films, against a bar of 3.5% and 19% for predicting no change", "least_change_taken_as_resolved": "7%"}, "dielectric constant κ": {"bar": "missed, with an error in a change of 37% (45% among films), against a bar of 15% and 90% for predicting no change", "least_change_taken_as_resolved": "45%"}, "Tauc gap": {"bar": "missed, with an error in a change of 23%, against a bar of 9% and 39% for predicting no change", "least_change_taken_as_resolved": "26%"}, "mean bond length": {"bar": "missed, with an error in a change of 2.7% among films, against a bar of 2% and 22% for predicting no change", "least_change_taken_as_resolved": "4%"}, "mean coordination number": {"bar": "missed, with an error in a change of 13% (15% among films), against a bar of 10% and 69% for predicting no change", "least_change_taken_as_resolved": "17%"}}}, "atoms_in_the_cell": {"Al": 22, "B": 10, "O": 63, "P": 6}, "density_g_per_cm3": 2.611, "youngs_modulus_gpa": 72.539, "mean_coordination": 4.053, "mean_bond_length_angstrom": 1.662, "formation_energy_ev_per_atom": -2.881, "bulk_modulus_gpa": 52.605, "shear_modulus_gpa": 28.555, "failures": [], "structure_from_the_learned_potential": {"cubic_cell_side_angstrom": 10.649, "positions_angstrom": {"Al": [[9.752, 7.349, 3.816], [1.883, 9.742, 0.139], [5.66, 10.512, 3.393], [3.392, 2.136, 3.026], [10.215, 10.208, 2.409], [2.934, 9.58, 2.886], [10.292, 5.852, 0.817], [7.391, 1.556, 1.748], [3.242, 7.142, 9.502], [9.928, 2.903, 0.486], [9.506, 2.765, 5.859], [0.12, 8.135, 9.117], [5.92, 10.359, 6.324], [8.213, 7.281, 10.452], [3.156, 5.699, 5.047], [8.766, 10.112, 5.031], [1.739, 6.253, 2.452], [6.92, 3.762, 7.251], [6.001, 3.157, 4.372], [2.4, 5.032, 7.431], [4.077, 2.685, 6.099], [1.522, 4.55, 10.09]], "B": [[3.55, 2.923, 0.192], [7.718, 9.793, 1.392], [10.358, 0.659, 6.624], [3.505, 8.014, 1.204], [7.615, 4.502, 1.108], [3.722, 10.277, 6.385], [0.735, 7.054, 6.34], [5.005, 7.617, 3.886], [1.43, 2.693, 7.204], [1.501, 10.0, 5.428]], "O": [[4.022, 7.111, 0.396], [1.763, 2.08, 3.732], [2.321, 3.075, 10.347], [6.603, 4.256, 0.078], [0.3, 2.018, 6.67], [10.471, 9.696, 10.09], [9.995, 7.101, 10.283], [0.349, 7.536, 7.532], [1.651, 0.505, 9.659], [2.645, 2.239, 7.007], [8.343, 6.292, 3.862], [6.579, 10.373, 1.899], [4.313, 6.923, 4.757], [3.633, 4.502, 6.308], [10.171, 0.997, 3.431], [4.253, 2.95, 4.295], [7.013, 10.036, 7.676], [6.134, 5.257, 7.757], [4.598, 3.04, 9.867], [2.761, 7.729, 2.347], [6.857, 10.305, 4.81], [4.581, 7.117, 8.343], [6.111, 7.018, 3.216], [0.174, 10.324, 5.695], [4.746, 8.916, 3.52], [8.633, 8.407, 8.764], [1.489, 5.646, 0.837], [7.907, 8.577, 0.931], [10.329, 0.135, 7.97], [6.629, 1.902, 3.307], [4.489, 0.812, 6.142], [8.363, 3.142, 1.287], [0.087, 7.175, 5.185], [2.498, 5.626, 9.051], [6.801, 7.567, 7.254], [2.314, 5.216, 3.655], [3.473, 9.403, 0.982], [8.736, 0.159, 1.471], [8.479, 3.852, 6.588], [4.564, 9.248, 6.541], [9.374, 9.13, 3.593], [1.96, 6.329, 6.312], [10.62, 6.694, 2.436], [1.126, 3.892, 7.778], [2.368, 10.256, 6.45], [8.444, 5.65, 0.825], [1.902, 8.309, 9.683], [6.9, 4.753, 2.36], [10.014, 1.571, 10.001], [0.306, 2.812, 1.906], [10.223, 3.255, 4.313], [10.421, 4.352, 10.359], [6.405, 4.887, 4.64], [6.713, 6.83, 9.638], [6.789, 2.78, 8.717], [5.911, 2.852, 6.146], [3.847, 2.716, 1.476], [9.024, 0.996, 6.008], [1.842, 9.501, 4.248], [8.641, 8.818, 6.254], [6.441, 1.716, 0.27], [3.961, 0.469, 3.117], [1.168, 10.007, 1.748]], "P": [[0.138, 0.405, 9.414], [7.834, 8.748, 7.531], [6.019, 6.651, 8.308], [6.972, 5.762, 3.528], [0.312, 2.32, 3.348], [6.134, 2.937, 10.075]]}}, "structure_relaxed_by_dft": {"cubic_cell_side_angstrom": 10.643, "positions_angstrom": {"Al": [[9.74, 7.352, 3.806], [1.883, 9.741, 0.133], [5.654, 10.505, 3.388], [3.402, 2.146, 3.026], [10.207, 10.215, 2.406], [2.947, 9.578, 2.887], [10.288, 5.848, 0.818], [7.395, 1.56, 1.755], [3.242, 7.136, 9.49], [9.913, 2.905, 0.48], [9.494, 2.767, 5.84], [0.113, 8.131, 9.108], [5.91, 10.348, 6.326], [8.215, 7.277, 10.44], [3.149, 5.685, 5.048], [8.747, 10.096, 5.026], [1.735, 6.249, 2.461], [6.929, 3.75, 7.261], [6.01, 3.15, 4.388], [2.384, 5.033, 7.429], [4.075, 2.676, 6.105], [1.525, 4.55, 10.097]], "B": [[3.562, 2.922, 0.186], [7.717, 9.785, 1.39], [10.34, 0.659, 6.607], [3.502, 8.009, 1.2], [7.608, 4.507, 1.103], [3.708, 10.259, 6.401], [0.733, 7.067, 6.328], [4.993, 7.611, 3.896], [1.427, 2.685, 7.188], [1.493, 9.988, 5.429]], "O": [[4.032, 7.116, 0.385], [1.768, 2.104, 3.713], [2.333, 3.078, 10.328], [6.589, 4.254, 0.08], [0.298, 2.016, 6.638], [10.46, 9.689, 10.075], [10.0, 7.093, 10.273], [0.349, 7.555, 7.52], [1.642, 0.501, 9.639], [2.644, 2.221, 7.005], [8.336, 6.299, 3.858], [6.579, 10.363, 1.904], [4.3, 6.913, 4.766], [3.618, 4.489, 6.313], [10.183, 1.006, 3.42], [4.262, 2.947, 4.302], [7.006, 10.014, 7.674], [6.143, 5.24, 7.766], [4.611, 3.033, 9.849], [2.754, 7.72, 2.346], [6.842, 10.284, 4.808], [4.583, 7.093, 8.339], [6.102, 7.011, 3.229], [0.159, 10.305, 5.689], [4.737, 8.912, 3.522], [8.633, 8.39, 8.753], [1.493, 5.636, 0.849], [7.916, 8.568, 0.927], [10.308, 0.155, 7.965], [6.638, 1.904, 3.317], [4.484, 0.805, 6.144], [8.353, 3.149, 1.29], [0.093, 7.192, 5.167], [2.478, 5.629, 9.048], [6.801, 7.544, 7.256], [2.31, 5.2, 3.654], [3.465, 9.404, 0.989], [8.734, 0.171, 1.472], [8.486, 3.857, 6.594], [4.558, 9.231, 6.561], [9.364, 9.131, 3.584], [1.952, 6.322, 6.305], [10.614, 6.693, 2.431], [1.115, 3.884, 7.762], [2.352, 10.233, 6.467], [8.442, 5.65, 0.813], [1.903, 8.307, 9.674], [6.89, 4.773, 2.353], [10.015, 1.565, 10.008], [0.295, 2.83, 1.9], [10.217, 3.263, 4.301], [10.418, 4.351, 10.344], [6.418, 4.879, 4.64], [6.713, 6.823, 9.633], [6.814, 2.773, 8.727], [5.909, 2.852, 6.159], [3.858, 2.716, 1.473], [9.004, 0.999, 5.988], [1.853, 9.512, 4.244], [8.626, 8.801, 6.243], [6.435, 1.719, 0.286], [3.961, 0.476, 3.113], [1.16, 10.013, 1.736]], "P": [[0.128, 0.403, 9.403], [7.83, 8.729, 7.523], [6.021, 6.632, 8.309], [6.97, 5.762, 3.529], [0.318, 2.332, 3.336], [6.142, 2.931, 10.072]]}}, "run_times": ["melt and quench on the learned potential PET-MAD-S 1.6 (with VASP's single points, to correct its pressure), 6 runs (100 to 101 atoms): 2,399 to 7,312 s each on 4 vCPUs (AMD EPYC, Intel Xeon).", "r²SCAN+rVV10 relaxation in VASP, 6 runs (100 to 101 atoms): 185 to 355 s each on 16 vCPUs (AMD EPYC, Intel Xeon).", "r²SCAN response to a field in VASP, 4 runs (100 to 101 atoms): 563 to 1,206 s each on 16 vCPUs (AMD EPYC, Intel Xeon).", "r²SCAN response to a field in VASP (again, by damped steps, as the Born charges had missed their sum rule) (100 atoms): 1,402 s on 16 vCPUs (Intel Xeon).", "r²SCAN+rVV10 force constants in VASP, 4 runs (100 to 101 atoms): 423 to 551 s each on 16 vCPUs (AMD EPYC, Intel Xeon).", "r²SCAN+rVV10 elastic constants in VASP, 5 runs (100 to 101 atoms): 649 to 1,069 s each on 16 vCPUs (AMD EPYC, Intel Xeon).", "HSE06 levels in VASP, 4 runs (100 to 101 atoms): 126 to 149 s each on 16 vCPUs (AMD EPYC).", "r²SCAN optical spectrum in VASP, 4 runs (100 to 101 atoms): 289 to 556 s each on 16 vCPUs (AMD EPYC, Intel Xeon).", "r²SCAN+rVV10 elastic constants in VASP, with no result: 541 s on 16 vCPUs (Intel Xeon)."]}